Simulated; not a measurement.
{"formula": "Ba2AlF7", "space_group": "C2/c", "property": "lattice thermal conductivity", "of": {"temperature_K": 300}, "method": {"name": "the phonons' Boltzmann equation with three-phonon, four-phonon and isotope scattering, and wave-like tunnelling between branches, on forces from r²SCAN", "program": "The DFT code, phono3py 4.13 and FourPhonon 1.3, with our own scripts for the force constants", "known_error": "In our tests near 300 K, some in PBEsol, crystals that were too anharmonic for this method or had imaginary modes came out at 0.3 to 4 times the measured value."}, "notes": ["The crystal is taken as perfectly ordered, and any mixing of its elements on one kind of site, as in a solid solution, would usually lower the conductivity, and greatly if their masses differ widely.", "An element's sites are numbered in the order in which the structure lists them.", "Wavevectors q are in the reciprocal axes of the conventional cell.", "The remaining notes are on the crystal's structure and ground state.", "The gap of a halide in r²SCAN is typically 25 to 35% too narrow, by our tests."], "caution": "Some of these results are doubtful; see the notes after them.", "structure": {"cell": {"a": 12.154, "b": 8.243, "c": 8.704, "beta": 132.98}, "sites": [["Ba", "8f", 0.1564, 0.1582, 0.218], ["Al", "4e", 0, 0.5865, 0.25], ["F", "4e", 0, 0.375, 0.25], ["F", "8f", 0.0951, 0.2929, 0.7113], ["F", "8f", 0.138, 0.0854, 0.4995], ["F", "8f", 0.1529, 0.4209, 0.028]], "relaxed_in": "r²SCAN", "starting_structure": "a calculated one from the Alexandria database"}, "values": {"conductivity_W_per_m_K": null}, "ground_state": {"method": "r²SCAN", "program": "dft", "energy_above_hull_meV_per_atom": 78, "magnetic_order": "none"}, "notes_on_the_results": {"notes": ["The conductivity isn't settled, since at 300 K the calculated widths of its phonons are on average 18.4% of their frequencies, counting none as over 100%, and we trust this perturbation theory only up to 8%. Without four-phonon scattering, whose calculated rates are unsure once they are so high, the mean width would be 11.2%. The fitted force constants give no imaginary phonon.", "The solution itself came to 0.63 W/(m K), as a mean over directions. That and the figures below may be far off, and count as no values. In our tests, crystals that were too anharmonic mostly came out at 0.4 to 0.9 times their measured conductivities, but CuI at 4 times. The force constants were fitted to the forces in 70 randomly displaced supercells, with Born charges found by perturbation theory with r²SCAN.", "By direction, the solution came to 0.66 W/(m K) along a, 0.56 along b and 0.67 along c.", "The heat capacity is 2.21 MJ/(m³ K). In displacements as large as classical thermal motion's, the cubic forces are 19% of the harmonic ones. The strongest bonds set that figure, which says little of a loosely held atom. Over all the modes, most of which carry little heat, the phonons' widths are on average 18.4% of their frequencies, and would be 11.2% without four-phonon scattering. Four-phonon collisions make 36% of the scattering of those that carry the heat.", "Half of the heat is carried by phonons below 61 cm⁻¹, and nine tenths below 315, in a spectrum that reaches 754 and whose widest gap runs from 456 to 589. Half is carried by free paths of over 0.54 nm, in modes that hold 2.9% of the heat capacity. Half is carried by phonons that are faster than 1.7 km/s, and half by those that live longer than 0.42 ps. These medians follow whichever modes still carry the heat, so more scattering can raise them.", "By frequency, in steps of 50 cm⁻¹ from zero, the shares of the heat are 43, 23, 9, 5, 6, 3, 2, 3 and 2%, with 4% above 450. By branch, counted from the lowest at each wavevector, the first 6 carry 16, 20, 7, 3, 3 and 5%, and the other 54 together 46%.", "These are the 8 modes with the largest shares of the heat on this mesh of 350 wavevectors, each with its number of equivalent wavevectors, its frequency, speed and lifetime, and their joint share: branch 2 at q = (0, 1/7, 0), ×2, 14 cm⁻¹, 2.4 km/s, 12 ps, 3.9%; branch 1 at q = (1/5, 1/7, 0), ×4, 17 cm⁻¹, 1.9 km/s, 6.0 ps, 3.0%; branch 2 at q = (1/5, 1/7, 0), ×4, 25 cm⁻¹, 2.7 km/s, 2.6 ps, 2.5%; branch 1 at q = (1/5, 1/7, −1/5), ×4, 14 cm⁻¹, 1.9 km/s, 3.5 ps, 1.6%; branch 3 at q = (1/5, 0, 0), ×2, 32 cm⁻¹, 4.2 km/s, 0.97 ps, 1.4%; branch 2 at q = (2/5, 0, −1/5), ×2, 24 cm⁻¹, 2.2 km/s, 4.3 ps, 1.4%; branch 2 at q = (1/5, 0, 0), ×2, 18 cm⁻¹, 2.7 km/s, 2.2 ps, 1.3%; branch 2 at q = (1/5, 1/7, −1/5), ×4, 23 cm⁻¹, 2.4 km/s, 1.5 ps, 1.2%. The modes nearest Γ also stand for the longer waves that the mesh misses, so their shares, and those of the lowest frequencies, depend on the mesh. The four-phonon rates are sampled at random, so the lifetime and share of a mode that is scattered mostly that way can be far off.", "It would be 26% higher without four-phonon scattering, the same with one isotope of each element, and the same by relaxation times, which treat every collision as resisting the flow. Tunnelling between modes gives 71% of it, or 0.45 W/(m K), which is left out of the shares of the heat above. Our own correction for the longest sound waves, which phono3py's mesh samples poorly, gives 3% of the conductivity. In grains of 100 nm, whose walls scatter every phonon, it is 0.62 W/(m K), or 98% as much. That includes 0.45 W/(m K) of tunnelling, which was calculated again with the walls' scattering added to the modes' widths. Of the heat in those grains, tunnelling aside, half is carried below 63 cm⁻¹ and nine tenths below 331, and the lowest three branches carry 41%. With tunnelling, the conductivity within such a grain is 0.65 W/(m K) along a, 0.55 along b and 0.66 along c. Tunnelling isn't calculated again for the mean values without four-phonon scattering and with one isotope of each element, but is held at 0.45 W/(m K).", "By the fitted force constants, the lowest optical mode at Γ is 31 cm⁻¹, with 59% of its kinetic energy on F (27% on F2 and 27% on F4) and 34% on Ba; and the lowest mode of the waves that double the cell, at q = (1/2, 1/2, 1/2), is 28 cm⁻¹, with 63% of its kinetic energy on Ba and 32% on F (12% on F4). Under 40 cm⁻¹ the fit can be off by tens of cm⁻¹, and can hide a weak instability. A mode can be low because its atoms are heavy, so these shares needn't show which atom is held most loosely.", "At 300 K its phonons are strongly damped. Heat then also shifts their frequencies, which is left out, and can change the value by a third or more.", "Its harmonic spectrum, by frozen waves, leaves it unsettled whether any mode is imaginary. The lowest came out at 11i cm⁻¹ at q = (2/3, 0, −2/3)."]}, "run_times": {"this_property": ["Drawing of randomly displaced supercells: 2 s on 4 vCPUs (AMD EPYC).", "r²SCAN single point, 42 runs: from 7 s (100 atoms, 2 k-points) to 18 s (100 atoms, 6 k-points) on 16 vCPUs (AMD EPYC), summing to 6.9 min.", "r²SCAN single point, 32 runs: from 11 s (60 atoms, 2 k-points) to 18 s (60 atoms, 4 k-points) on 4 vCPUs (AMD EPYC), summing to 8.2 min.", "r²SCAN DFPT permittivity and Born charges with their ground state (20 atoms, 3×3×3 k-mesh, further k-points of its own for the field's response): 11 s on 16 vCPUs (AMD EPYC).", "phono3py and FourPhonon, phonon Boltzmann transport with three-phonon scattering and randomly sampled four-phonon processes, after a fit of force constants to given forces (20 atoms, 350 three-phonon q-points): 5.2 min on 16 vCPUs (AMD EPYC).", "Together these used 3.8 vCPU-hours."]}}